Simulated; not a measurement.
{"formula": "TlNO3", "space_group": "P3_1", "property": "effective masses", "method": {"name": "r²SCAN without spin–orbit coupling or phonons, as the bare bands' conductivity masses, averaged over each edge's carriers at 300 K", "program": "The DFT code and BoltzTraP2 26.3.1"}, "notes": ["A carrier's mass is the harmonic mean over directions.", "The distance to the next band is the least at one k-point, among the states within 0.1 eV of the edge.", "Spin–orbit coupling on its heavy atoms can change the masses markedly.", "Coordinates of k are in the reciprocal axes of the conventional cell.", "The remaining notes are on the crystal's structure and ground state.", "The gap in r²SCAN is typically 20 to 30% too narrow, by our tests.", "With spin–orbit coupling a gap in r²SCAN is usually too narrow, so it needn't be nearer the real one than the gap without."], "caution": "Some of these results are doubtful; see the notes after them.", "structure": {"cell": {"a": 10.357, "c": 7.295}, "sites": [["Tl", "3a", 0.0878, 0.217, 0], ["Tl", "3a", 0.1127, 0.553, 0.3621], ["Tl", "3a", 0.4496, 0.2395, 0.387], ["N", "3a", 0.0959, 0.8902, 0.1439], ["N", "3a", 0.1289, 0.5952, 0.8288], ["N", "3a", 0.4591, 0.2202, 0.9119], ["O", "3a", 0.0215, 0.2504, 0.4391], ["O", "3a", 0.0593, 0.8059, 0.2802], ["O", "3a", 0.0695, 0.461, 0.7879], ["O", "3a", 0.0923, 0.639, 0.9692], ["O", "3a", 0.1147, 0.109, 0.376], ["O", "3a", 0.2297, 0.6915, 0.7261], ["O", "3a", 0.4019, 0.299, 0.9421], ["O", "3a", 0.4256, 0.1378, 0.7739], ["O", "3a", 0.5543, 0.2226, 0.0228]], "relaxed_in": "r²SCAN", "starting_structure": "a calculated one from the Materials Project"}, "values": {"electron_mass_mₑ": 4.0, "electron_masses_by_direction_mₑ": {"in the ab plane": 5.3, "along c": 2.7}, "electron_density_of_states_mass_mₑ": 5.4, "effective_density_of_conduction_states_at_300_K_per_cm3": 3.1e+20, "conduction_bottom_at": "M", "distance_to_the_next_conduction_band_eV": 0.0, "hole_mass_mₑ": 17, "hole_masses_by_direction_mₑ": {"in the ab plane": 28, "along c": 9.8}, "hole_density_of_states_mass_mₑ": 17, "effective_density_of_valence_states_at_300_K_per_cm3": 1.7e+21, "valence_top_at": "near k = (0.13, 0.23, 0.38)", "distance_to_the_next_valence_band_eV": 0.0}, "ground_state": {"method": "r²SCAN", "program": "dft", "energy_above_hull_meV_per_atom": 0, "magnetic_order": "none"}, "notes_on_the_results": {"notes": ["The valence band comes within 0.02 eV of its top at L too.", "HSE06 puts the valence top near k = (0, 0.33, 0.33), so the holes' masses may differ from these.", "The remaining notes are on the crystal's structure and ground state.", "The ground state's band edges weren't searched for again with spin–orbit coupling, so its gap with that may be too wide."], "on_the_method": {"known_error": "We have no test on bands as narrow as its electrons' and holes', whose masses depend strongly on the functional, and whose real carriers often hop as small polarons."}}, "run_times": {"this_property": ["r²SCAN single point with band energies, 5 runs (45 atoms, 18 k-points): from 15 s (bands at 22 k-points) to 3.0 min (bands at 320 k-points) on 16 vCPUs (AMD EPYC), summing to 7.4 min.", "r²SCAN single point with band energies (45 atoms, 18 k-points, bands at 1 k-point): 24 s on 4 vCPUs (Intel Xeon).", "BoltzTraP2, band interpolation and Boltzmann transport (45 atoms, 17 bands, 142 irreducible k-points): 10 s on 4 vCPUs (AMD EPYC).", "Together these used 2.0 vCPU-hours."]}}